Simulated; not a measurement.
{"formula": "Zr2Ti2Co2In5", "space_group": "P2/m", "property": "magnetic ground state among collinear orders", "method": {"name": "r²SCAN", "program": "dft", "known_error": "On metals of V to Ni other than oxides and halides in our tests, it told rightly whether a magnet has a net moment or is an antiferromagnet in 82 of 96, made strong magnets' net moments 14% too large on average, and gave moments to 13 of 22 that have no magnetic order. Its competing phases and elements may have used any of our builds. Put on one zero, their energies agreed within 0.13 meV per atom in nine of ten, but about one magnetic run in fifty ended in another state."}, "notes": ["The moments are spins alone, and a site's is that within a sphere whose radius is about 0.4 of its atom's shortest bond.", "r²SCAN puts the magnetic metals Cr, Fe and Co too low in energy beside many of their compounds, so one that has been made can seem unstable, most of all where that element is among its competing phases.", "Plain r²SCAN's moments in the antiferromagnetic metals that we tested were about right where the measured ones are large, but 1 to 2 μB too high where those are about 2 μB or less. Plain r²SCAN also gives moments, small or large, to many metals that have no magnetic order."], "caution": "Some of these results are doubtful; see the notes after them.", "values": {"magnetic_order": "antiferromagnetic", "kind_of_order_is_decided_in_this_method": true, "net_moment_μB_per_formula_unit": 0.0, "site_moments_μB": {"Ti": [0.25, -0.25], "Co": [1.03, -1.03]}, "list_of_orders": [{"order": "the ground state's order (spins opposed in all of the Co–Co pairs at 2.66 Å, all at 6.69 Å, all at 6.88 Å and none at 6.91 Å)", "energy_meV_per_magnetic_atom": -31}, {"order": "spins opposed in all of the Co–Co pairs at 2.66 Å, all at 6.69 Å, all at 6.88 Å and all at 6.91 Å", "energy_meV_per_magnetic_atom": -29}, {"order": "spins opposed in all of the Co–Co pairs at 2.66 Å, none at 6.69 Å, all at 6.88 Å and none at 6.91 Å", "energy_meV_per_magnetic_atom": -28}, {"order": "spins opposed in all of the Co–Co pairs at 2.66 Å, none at 6.69 Å, all at 6.88 Å and all at 6.91 Å", "energy_meV_per_magnetic_atom": -23}, {"order": "parallel spins (0.8 μB on Co)", "energy_meV_per_magnetic_atom": 0}]}, "structure": {"cell": {"a": 7.399, "b": 3.177, "c": 8.99, "beta": 95.58}, "sites": [["Zr", "2m", 0.2954, 0, 0.5649], ["Ti", "2m", 0.3122, 0, 0.1612], ["Co", "2n", 0.4211, 0.5, 0.361], ["In", "1b", 0, 0.5, 0], ["In", "2n", 0.042, 0.5, 0.3272], ["In", "2n", 0.3528, 0.5, 0.8682]], "relaxed_in": "r²SCAN", "starting_structure": "a calculated one, made by putting other elements into a structure from the Materials Project or the Crystallography Open Database and relaxing it with the learned potential PET-OMat"}, "ground_state": {"method": "r²SCAN", "program": "dft", "energy_above_hull_meV_per_atom": 41}, "notes_on_the_results": {"notes": ["By their coarse meshes of k-points, the list's energies can be several meV off.", "Spins are opposed in all of the Co–Co pairs at 2.65 Å and in none at 3.18 Å. The spins form (1 0 −2) layers 1.6 to 2.4 Å apart, two up and two down.", "This is the lowest state found from 17 collinear starts. The list's distances and energies, per Co, are from rougher runs with fewer k-points, on the structure relaxed from parallel spins. With the two compared states relaxed and with the full k-points, this state lies 31 meV per Co below parallel spins. The list leaves out further states, from −2.2 up."]}}